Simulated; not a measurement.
{"formula": "LaCu9Al2", "space_group": "I4_1/amd", "property": "Bader charges", "method": {"name": "r²SCAN, with Bader's analysis of the density", "program": "our DFT code", "known_error": "In our tests on over 100 crystals, our DFT code's and VASP's mean charges of an element differed by 0.01 e in the median, and by about 0.3 e at most, in perchlorates, where our DFT code's match a calculation with all the electrons."}, "notes": ["Sites are numbered by element in the order of the structure's list, and are given only where an element's atoms differ by 0.05 e or more.", "A Bader charge is not an oxidation state: in a salt it's usually smaller, and in an alloy it also counts how the atoms share the space.", "Our own script averages the atoms' charges, and gives any maximum of the density on a bond between two like atoms of a non-metal or metalloid to those atoms.", "Electrons between the atoms, as in an electride, count as an atom's unless the density has a maximum there."], "structure": {"origin_choice": 2, "cell": {"a": 10.116, "c": 6.624}, "sites": [["La", "4a", 0, 0.75, 0.125], ["Cu", "4b", 0, 0.25, 0.375], ["Cu", "32i", 0.1241, 0.041, 0.1855], ["Al", "8d", 0, 0, 0.5]], "relaxed_in": "r²SCAN", "starting_structure": "a calculated one from the Alexandria database"}, "values": {"mean_charges_e": {"La": 1.57, "Cu": -0.51, "Al": 1.53}, "charges_of_unlike_sites_e": {"Cu1": -0.39, "Cu2": -0.53}, "mean_basin_volumes_Å3": {"La": 20.7, "Cu": 14.8, "Al": 7.8}}, "ground_state": {"method": "r²SCAN", "program": "our DFT code", "energy_above_hull_meV_per_atom": 33, "magnetic_order": "none"}, "run_times": {"this_property": ["Our DFT code, r²SCAN single point with Bader charges (24 atoms, 256 k-points): 74 s on 16 vCPUs (Intel Xeon)."]}}